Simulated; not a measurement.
{"formula": "Ag2HgSeCl2", "space_group": "Cmc2_1", "property": "band gap", "method": {"name": "HSE06, without phonons or spin–orbit coupling, but for the values that name the coupling", "program": "dft", "known_error": "In our tests on 80 compounds of Cu or Ag, HSE06 missed the measured gap by 0.35 eV on average, and was usually too narrow."}, "notes": ["HSE06's band edges were sought on its k-mesh, at points where the ground state's bands lie at or near their edges, and where its own levels pointed to a narrower gap. So a place that symmetry doesn't fix is usually taken from those bands, and is only rough.", "The change that spin–orbit coupling makes to the gap is from HSE06 made self-consistent with it.", "Coordinates of k are in the reciprocal axes of the conventional cell."], "caution": "The crystal's structure or ground state is in some doubt; see the notes after the results.", "structure": {"cell": {"a": 14.876, "b": 6.033, "c": 6.386}, "sites": [["Ag", "8b", 0.1678, 0.1138, 0], ["Hg", "4a", 0, 0.4872, 0.3944], ["Se", "4a", 0, 0.1812, 0.1319], ["Cl", "8b", 0.1714, 0.306, 0.6265]], "relaxed_in": "r²SCAN+rVV10", "starting_structure": "a calculated one, made by putting other elements into a structure from the Materials Project or the Crystallography Open Database and relaxing it with the learned potential PET-OMat"}, "values": {"band_gap_eV": 2.24, "gap_type": "indirect", "valence_top_at": "near k = (0, 0.54, 0)", "conduction_bottom_at": "Γ", "least_direct_gap_eV": 2.62, "least_direct_gap_at": "Γ", "band_gap_with_spin_orbit_eV": 2.24, "least_direct_gap_with_spin_orbit_eV": 2.62}, "ground_state": {"method": "r²SCAN+rVV10", "program": "dft", "energy_above_hull_meV_per_atom": 29, "band_gap_eV": 1.42, "band_gap_with_spin_orbit_eV": 1.41, "magnetic_order": "none"}, "notes_on_the_results": {"notes": ["The remaining notes are on the crystal's structure and ground state.", "The crystal's relaxation moved far from the starting structure."]}, "run_times": {"this_property": ["HSE06 single point with band energies, 2 runs (12 atoms): 17 s (3×3×3 k-mesh, bands at 1 k-point) and 41 s (75 k-points, bands at 6 k-points) on 16 vCPUs.", "HSE06+SOC single point with band energies (12 atoms, 3×3×3 k-mesh, bands at 1 k-point): 2.0 min on 32 vCPUs (Intel Xeon).", "Together these used 79 vCPU-minutes."]}}